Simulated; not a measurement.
{"material": "Pd(111) on HfGeO₄(112) (scheelite structure)", "family": "metal films on oxides and halides", "design": {"metal": "Pd(111)", "substrate": "HfGeO4(112)"}, "interface": "Pd(111) on HfGeO₄(112) (scheelite structure)", "metal_structure": "fcc", "model": "A clean film on a clean face, at 0 K. It is strained to a common cell with at least six of its atoms to a layer, and never to a smaller one or a multiple of that, even where the two lattices match, so it usually meets the face at many different sites. The work of adhesion is the work to part them, or twice the metal's surface energy if that is less. The contact angle follows from it by the Young–Dupré equation.", "method": "r²SCAN+rVV10 with PAW at 450 eV, in the DFT code. The learned potential PET-MAD searched for the face's reconstruction and the film's placing, and DFT relaxed the lowest that it found, with the ceramic's lower half held and the film's outer layers rigid. There is no dipole correction. Each material's crystal and surface energy, and an insulator's band edges, were calculated once beforehand, and aren't among this design's timed runs.", "check_against_measurements": {"summary": "The work of adhesion was compared with published wetting, mostly read at second hand (Harding 1970, Ogino 1973, Li 1992, Gladkikh 2015, and others). Nearly all is of liquid drops, whose works were divided by 0.78, the median ratio of the liquids' measured tensions to the calculated surface energies. On 46 pairs, changes were 0.73 J/m² off, against 0.84 for predicting none, but changes of substrate alone were no better than predicting none, and Fe, Co and Ni on silica came out about 1 J/m² too low. So the least change is supported only for a change of metal. A single contact angle, fitted to all pairs, does better, at 0.60. Pairs that reacted in the laboratory were left out, though some are allowed here, such as Ti on MgO. The angle was not scored, and the height and the barrier are unchecked. Three pairs that were found later, on Y₂O₃ and BaTiO₃, were missed by 0.4 to 0.6 J/m², and leave those figures nearly as they are. Only 16 of the listed crystals were compared, so the rest are unchecked, as are films of Sb, Bi and compounds.", "properties": {"work of adhesion": {"bar": "missed, with an error in a change of 0.73 J/m² where at most 0.45 was allowed, and 73% of signs right where 80% were needed", "least_change_taken_as_resolved": "0.8 J/m²"}}, "failed": {"a work of adhesion's change between two substrates": "an error in a change of 0.68 J/m², against a bar of 0.45 and 0.60 for predicting no change"}}, "known_limit": "The work to part is the strained film's, while the metal's surface energy is the unstrained one. The contact angle, the cap on the work of adhesion and any interface energy therefore mix the two, and may be biased where the strain changes the film's area by over 5%, as it does in this cell. The size of that bias wasn't calculated.", "work_of_adhesion_J_per_m2": 1.56, "work_to_part_J_per_m2": 1.56, "work_to_part_before_sides_relax_J_per_m2": 2.13, "work_to_part_by_PET_MAD_J_per_m2": 1.11, "given_back_as_sides_relax_J_per_m2": {"film": 0.08, "ceramic": 0.49}, "contact_angle_degrees": 100, "metal_surface_energy_J_per_m2": 1.89, "ceramic_surface_energy_mean_of_both_faces_J_per_m2": 1.83, "first_layer_above_highest_ceramic_atom_angstrom": 1.75, "first_layer_to_nearest_ceramic_atom": {"Pd–O": {"least_angstrom": 2.01, "mean_angstrom": 2.52, "film_atoms": 14, "film_atoms_near_the_least": 7, "near_means_within_angstrom": 0.35}, "Pd–Ge": {"least_angstrom": 2.43, "mean_angstrom": 3.36, "film_atoms": 14, "film_atoms_near_the_least": 2, "near_means_within_angstrom": 0.35}, "Pd–Hf": {"least_angstrom": 2.93, "mean_angstrom": 3.5, "film_atoms": 14, "film_atoms_near_the_least": 4, "near_means_within_angstrom": 0.35}}, "in_the_top_angstrom_of_a_cell_of_the_bare_face": "5 O", "area_angstrom2": 85.8, "film_principal_strains": [-0.0071, -0.0588], "angle_as_laid_between_film_shortest_in_plane_bond_and_face_shortest_repeat_degrees": 10.3, "k_mesh": [4, 2, 1], "electron_barrier_with_HSE06_edges_eV": 3.21, "ceramic_HSE06_gap_on_its_mesh_eV": 6.27, "barrier_range_over_the_middle_atoms_eV": 0.71, "barrier_definition": "The bulk's HSE06 conduction edge, lined up on the electrostatic potential at the slab's middle atoms, less the slab's r²SCAN+rVV10 Fermi level. The range is the span of those atoms' line-ups. That span is between single sites of a thin, relaxed slab, and isn't the mean's error. In 173 test designs the innermost atoms alone moved the mean by at most about 0.25 eV.", "bulk_HSE06_and_r2SCAN_edges_seconds_on_16_CPUs": 67, "crystals": ["HfGeO₄ is indexed in I41/a, with a = 4.846 Å, c = 10.479 Å, as DFT relaxed it. It started from the Crystallography Open Database's entry 1001684, which PET-MAD relaxed first."], "structure_relaxed_by_PET_MAD": {"cell_angstrom": [[-6.853, 0.0, 0.0], [0.0, -12.521, 0.0], [0.0, 0.0, 27.651]], "elements": ["O", "O", "O", "O", "O", "O", "O", "O", "Ge", "Ge", "Ge", "Ge", "Hf", "Hf", "Hf", "Hf", "O", "O", "O", "O", "O", "O", "O", "O", "O", "O", "O", "O", "O", "O", "O", "O", "Ge", "Ge", "Hf", "Hf", "Hf", "Hf", "Ge", "Ge", "O", "O", "O", "O", "O", "O", "O", "O", "O", "O", "O", "O", "O", "O", "O", "O", "Ge", "Ge", "Hf", "Hf", "Ge", "Ge", "Hf", "Hf", "O", "O", "O", "O", "O", "O", "O", "O", "Pd", "Pd", "Pd", "Pd", "Pd", "Pd", "Pd", "Pd", "Pd", "Pd", "Pd", "Pd", "Pd", "Pd", "Pd", "Pd", "Pd", "Pd", "Pd", "Pd", "Pd", "Pd", "Pd", "Pd", "Pd", "Pd", "Pd", "Pd", "Pd", "Pd", "Pd", "Pd", "Pd", "Pd", "Pd", "Pd", "Pd", "Pd", "Pd", "Pd", "Pd", "Pd", "Pd", "Pd", "Pd", "Pd", "Pd", "Pd", "Pd", "Pd", "Pd", "Pd", "Pd", "Pd", "Pd", "Pd"], "positions_angstrom": [[-4.477, -5.228, 5.5], [-4.477, -11.488, 5.5], [-1.642, -5.016, 5.956], [-1.642, -11.276, 5.956], [-0.134, -0.985, 5.787], [-0.134, -7.245, 5.787], [-3.188, -1.47, 6.148], [-3.188, -7.73, 6.148], [-1.65, -0.558, 6.524], [-1.65, -6.818, 6.524], [-0.171, -3.904, 6.681], [-0.171, -10.164, 6.681], [-5.12, -0.535, 6.543], [-5.12, -6.795, 6.543], [-3.523, -3.851, 6.601], [-3.523, -10.111, 6.601], [-5.503, -2.965, 6.473], [-5.503, -9.225, 6.473], [-1.54, -3.063, 7.36], [-1.54, -9.323, 7.36], [-6.332, -5.266, 7.523], [-6.332, -11.527, 7.523], [-3.671, -5.554, 7.761], [-3.671, -11.814, 7.761], [-1.395, -0.677, 8.318], [-1.395, -6.937, 8.318], [-5.445, -0.961, 8.663], [-5.445, -7.221, 8.663], [-3.692, -3.055, 8.645], [-3.692, -9.315, 8.645], [-6.65, -3.396, 9.286], [-6.65, -9.656, 9.286], [-5.14, -2.496, 9.482], [-5.14, -8.756, 9.482], [-1.713, -2.496, 9.482], [-1.713, -8.756, 9.482], [0.0, -5.626, 9.482], [0.0, -11.886, 9.482], [-3.426, -5.626, 9.482], [-3.426, -11.886, 9.482], [-1.911, -4.706, 9.673], [-1.914, -10.968, 9.656], [-4.917, -5.118, 10.321], [-4.92, -11.361, 10.286], [-3.105, -0.93, 10.25], [-3.063, -7.173, 10.276], [-0.316, -1.147, 10.627], [-0.28, -7.386, 10.646], [-4.836, -2.593, 11.21], [-4.791, -8.838, 11.19], [-2.116, -2.862, 11.544], [-2.028, -9.134, 11.547], [-0.218, -4.942, 11.766], [-0.219, -11.25, 11.706], [-3.166, -5.278, 12.341], [-3.175, -11.547, 12.268], [-1.66, -4.255, 12.606], [-1.649, -10.57, 12.601], [-3.379, -1.241, 12.291], [-3.303, -7.529, 12.321], [0.035, -1.222, 12.368], [0.099, -7.566, 12.379], [-5.122, -4.342, 12.369], [-5.099, -10.617, 12.318], [-5.305, -0.328, 12.705], [-5.274, -6.624, 12.768], [-1.512, -0.775, 13.109], [-1.414, -7.125, 13.192], [0.244, -2.839, 13.108], [0.349, -9.187, 13.078], [-3.976, -2.818, 13.504], [-3.845, -9.174, 13.385], [-5.983, -9.758, 15.198], [-10.365, -8.897, 15.337], [-7.923, -7.951, 15.283], [-6.391, -12.433, 15.24], [-3.96, -11.561, 15.23], [-8.39, -10.65, 15.026], [-6.859, -15.162, 15.245], [-4.408, -14.258, 15.349], [-8.815, -13.329, 15.211], [-7.379, -17.806, 15.231], [-4.914, -16.961, 15.322], [-9.268, -16.086, 14.827], [-5.438, -19.582, 15.281], [-9.845, -18.706, 15.303], [-7.47, -9.413, 17.533], [-5.025, -8.527, 17.603], [-9.426, -7.642, 17.603], [-7.929, -12.086, 17.538], [-5.491, -11.186, 17.544], [-9.888, -10.328, 17.585], [-8.418, -14.787, 17.506], [-5.972, -13.885, 17.589], [-10.368, -12.996, 17.571], [-8.913, -17.443, 17.549], [-6.463, -16.568, 17.596], [-3.992, -15.688, 17.612], [-6.976, -19.245, 17.596], [-4.508, -18.369, 17.624], [-8.969, -9.085, 19.904], [-6.522, -8.19, 19.904], [-4.075, -7.296, 19.904], [-9.459, -11.768, 19.904], [-7.012, -10.873, 19.904], [-4.564, -9.979, 19.904], [-9.948, -14.45, 19.904], [-7.501, -13.556, 19.904], [-5.054, -12.662, 19.904], [-10.438, -17.134, 19.904], [-7.99, -16.239, 19.904], [-5.543, -15.345, 19.904], [-8.48, -18.922, 19.904], [-6.032, -18.028, 19.904], [-6.032, -9.681, 22.151], [-10.438, -8.786, 22.151], [-7.99, -7.892, 22.151], [-6.522, -12.364, 22.151], [-4.074, -11.469, 22.151], [-8.48, -10.575, 22.151], [-7.012, -15.047, 22.151], [-4.564, -14.152, 22.151], [-8.969, -13.258, 22.151], [-7.501, -17.73, 22.151], [-5.054, -16.835, 22.151], [-9.459, -15.941, 22.151], [-5.543, -19.518, 22.151], [-9.948, -18.624, 22.151]]}, "structure_relaxed_by_DFT": {"cell_angstrom": [[-6.853, 0.0, 0.0], [0.0, -12.521, 0.0], [0.0, 0.0, 27.651]], "elements": ["O", "O", "O", "O", "O", "O", "O", "O", "Ge", "Ge", "Ge", "Ge", "Hf", "Hf", "Hf", "Hf", "O", "O", "O", "O", "O", "O", "O", "O", "O", "O", "O", "O", "O", "O", "O", "O", "Ge", "Ge", "Hf", "Hf", "Hf", "Hf", "Ge", "Ge", "O", "O", "O", "O", "O", "O", "O", "O", "O", "O", "O", "O", "O", "O", "O", "O", "Ge", "Ge", "Hf", "Hf", "Ge", "Ge", "Hf", "Hf", "O", "O", "O", "O", "O", "O", "O", "O", "Pd", "Pd", "Pd", "Pd", "Pd", "Pd", "Pd", "Pd", "Pd", "Pd", "Pd", "Pd", "Pd", "Pd", "Pd", "Pd", "Pd", "Pd", "Pd", "Pd", "Pd", "Pd", "Pd", "Pd", "Pd", "Pd", "Pd", "Pd", "Pd", "Pd", "Pd", "Pd", "Pd", "Pd", "Pd", "Pd", "Pd", "Pd", "Pd", "Pd", "Pd", "Pd", "Pd", "Pd", "Pd", "Pd", "Pd", "Pd", "Pd", "Pd", "Pd", "Pd", "Pd", "Pd", "Pd", "Pd"], "positions_angstrom": [[-4.477, -5.228, 5.5], [-4.477, -11.488, 5.5], [-1.642, -5.016, 5.956], [-1.642, -11.276, 5.956], [-0.134, -0.985, 5.787], [-0.134, -7.245, 5.787], [-3.188, -1.47, 6.148], [-3.188, -7.73, 6.148], [-1.65, -0.558, 6.524], [-1.65, -6.818, 6.524], [-0.171, -3.904, 6.681], [-0.171, -10.164, 6.681], [-5.12, -0.535, 6.543], [-5.12, -6.795, 6.543], [-3.523, -3.851, 6.601], [-3.523, -10.111, 6.601], [-5.503, -2.965, 6.473], [-5.503, -9.225, 6.473], [-1.54, -3.063, 7.36], [-1.54, -9.323, 7.36], [-6.332, -5.266, 7.523], [-6.332, -11.527, 7.523], [-3.671, -5.554, 7.761], [-3.671, -11.814, 7.761], [-1.395, -0.677, 8.318], [-1.395, -6.937, 8.318], [-5.445, -0.961, 8.663], [-5.445, -7.221, 8.663], [-3.692, -3.055, 8.645], [-3.692, -9.315, 8.645], [-6.65, -3.396, 9.286], [-6.65, -9.656, 9.286], [-5.14, -2.496, 9.482], [-5.14, -8.756, 9.482], [-1.713, -2.496, 9.482], [-1.713, -8.756, 9.482], [0.0, -5.626, 9.482], [0.0, -11.886, 9.482], [-3.426, -5.626, 9.482], [-3.426, -11.886, 9.482], [-1.91, -4.708, 9.65], [-1.914, -10.968, 9.639], [-4.916, -5.108, 10.297], [-4.917, -11.353, 10.27], [-3.1, -0.925, 10.245], [-3.067, -7.174, 10.264], [-0.308, -1.148, 10.611], [-0.277, -7.393, 10.624], [-4.827, -2.587, 11.195], [-4.784, -8.837, 11.178], [-2.114, -2.864, 11.523], [-2.042, -9.134, 11.533], [-0.217, -4.946, 11.742], [-0.216, -11.241, 11.684], [-3.166, -5.277, 12.307], [-3.179, -11.538, 12.253], [-1.654, -4.258, 12.598], [-1.642, -10.566, 12.591], [-3.379, -1.241, 12.284], [-3.316, -7.524, 12.312], [0.035, -1.236, 12.351], [0.089, -7.556, 12.359], [-5.117, -4.339, 12.359], [-5.096, -10.602, 12.315], [-5.311, -0.329, 12.678], [-5.28, -6.619, 12.731], [-1.512, -0.789, 13.09], [-1.427, -7.116, 13.162], [0.254, -2.849, 13.072], [0.336, -9.176, 13.043], [-3.974, -2.83, 13.459], [-3.872, -9.161, 13.371], [-5.948, -9.779, 15.204], [-10.34, -8.917, 15.332], [-7.899, -7.972, 15.26], [-6.371, -12.452, 15.254], [-3.944, -11.576, 15.234], [-8.367, -10.669, 15.015], [-6.856, -15.183, 15.245], [-4.404, -14.265, 15.333], [-8.798, -13.344, 15.216], [-7.38, -17.823, 15.249], [-4.913, -16.975, 15.282], [-9.268, -16.1, 14.801], [-5.424, -19.592, 15.285], [-9.835, -18.719, 15.287], [-7.463, -9.408, 17.519], [-5.024, -8.522, 17.597], [-9.421, -7.636, 17.588], [-7.931, -12.084, 17.529], [-5.489, -11.183, 17.548], [-9.887, -10.322, 17.574], [-8.422, -14.786, 17.497], [-5.974, -13.884, 17.584], [-10.374, -12.992, 17.56], [-8.916, -17.441, 17.539], [-6.458, -16.563, 17.589], [-3.994, -15.688, 17.587], [-6.974, -19.242, 17.585], [-4.512, -18.367, 17.608], [-8.982, -9.082, 19.887], [-6.535, -8.187, 19.887], [-4.087, -7.293, 19.887], [-9.472, -11.764, 19.887], [-7.024, -10.87, 19.887], [-4.577, -9.976, 19.887], [-9.961, -14.448, 19.887], [-7.514, -13.553, 19.887], [-5.066, -12.659, 19.887], [-10.45, -17.13, 19.887], [-8.003, -16.236, 19.887], [-5.556, -15.342, 19.887], [-8.492, -18.919, 19.887], [-6.045, -18.025, 19.887], [-6.045, -9.678, 22.133], [-10.45, -8.783, 22.133], [-8.003, -7.889, 22.133], [-6.535, -12.361, 22.133], [-4.087, -11.466, 22.133], [-8.492, -10.572, 22.133], [-7.024, -15.044, 22.133], [-4.577, -14.149, 22.133], [-8.982, -13.255, 22.133], [-7.514, -17.727, 22.133], [-5.066, -16.832, 22.133], [-9.472, -15.938, 22.133], [-5.556, -19.515, 22.133], [-9.961, -18.621, 22.133]]}, "run_times": ["search of a film's placings with PET-MAD (128 atoms): 122 s on 16 vCPUs (AMD EPYC).", "r²SCAN+rVV10 relaxation of a slab, 5 runs (56 to 128 atoms): 44 to 461 s each on 16 vCPUs (AMD EPYC).", "r²SCAN+rVV10 levels of a slab (128 atoms): 113 s on 16 vCPUs (AMD EPYC)."]}